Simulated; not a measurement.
{"formula": "NdAl3(BO3)4", "space_group": "R32", "property": "phonon spectrum", "method": {"name": "harmonic phonons by finite displacements in r²SCAN", "program": "Our DFT code for the forces and phonopy 4.13 for the interpolation, with our own scripts for the force constants and sums", "known_error": "In our tests of r²SCAN on insulators without moments, the highest optical frequency at Γ, without any longitudinal shift, was typically 1.3% from the measured one (91 crystals) and the entropy at 298 K 1.2% (62), with nine in ten within about 6 and 4%, but one soft polar mode was 30% too low."}, "notes": ["The force constants are from frozen waves at 4 distinct wavevectors, on a superlattice that is at least 11 Å across.", "The LO–TO splitting is from Born charges and ε∞ found by perturbation theory in our DFT code with r²SCAN.", "The optical frequencies at Γ are without the shift of the longitudinal modes.", "The sums over the modes are given whether or not the crystal survives to each temperature, and leave out anharmonicity and thermal expansion.", "The sums also lack the part of the 4f electrons that are held in the core.", "An instability between the calculated wavevectors could be missed, as could a weak one to a uniform strain.", "The Debye temperature is that of a Debye spectrum with the same mean frequency, and can lie far from the usual one, which rests on the sound waves.", "The dispersion's lines are in the reciprocal axes of the conventional cell, and run from Γ up to the wave that doubles the primitive cell. A point with * is interpolated, which is least sure for the lowest branches, and can make a real mode imaginary. At ζ = 0 the longitudinal modes have their shift for that direction.", "Wavevectors q are in the reciprocal axes of the conventional cell. After ≡ comes the shortest equivalent one.", "Our tests of these vibrations against measurement had no crystal with a partly filled 4f shell in the core.", "The remaining notes are on the crystal's structure and ground state.", "Nd is calculated as trivalent, with its 4f electrons held in the core, so their moment and levels are left out. Its PAW file is pslibrary's, regenerated with an added f projector that was set by agreement with VASP.", "The gap in r²SCAN is usually too narrow, but the 4f levels that are left out, above all Pr's and Tb's, can really lie inside a wide gap, and make the real one narrower still."], "values": {"has_imaginary_modes": false, "highest_frequency_cm-1": 1472, "optical_frequencies_at_gamma_cm-1": [50, 108, 108, 217, 217, 218, 253, 257, 257, 260, 291, 302, 302, 334, 334, 338, 371, 371, 379, 382, 411, 411, 418, 418, 440, 468, 468, 472, 477, 477, 531, 531, 556, 610, 610, 662, 667, 667, 673, 688, 698, 698, 760, 760, 775, 949, 990, 990, 1023, 1230, 1230, 1270, 1270, 1277, 1350, 1367, 1367], "highest_longitudinal_frequency_at_gamma_cm-1": 1472, "frequencies_at_zone_boundary_cm-1": {"q = (1/2, 0, 1/2)": [61, 89, 138, 160, 168, 176, 208, 223, 232, 250, 263, 264, 287, 300, 303, 316, 321, 330, 344, 354, 361, 382, 382, 396, 402, 420, 429, 446, 459, 476, 477, 481, 502, 512, 522, 548, 615, 633, 650, 655, 670, 686, 695, 702, 740, 744, 768, 801, 952, 999, 1005, 1014, 1230, 1232, 1262, 1285, 1300, 1363, 1375, 1407], "q = (0, 1/2, 1) ≡ (1/2, 1/2, 0)": [70, 108, 129, 147, 191, 204, 212, 233, 246, 257, 275, 285, 291, 297, 302, 316, 330, 338, 349, 353, 363, 372, 384, 411, 417, 418, 432, 444, 450, 464, 467, 482, 489, 505, 509, 536, 629, 636, 647, 658, 673, 685, 696, 705, 709, 754, 779, 786, 965, 1001, 1001, 1019, 1201, 1222, 1248, 1288, 1332, 1350, 1374, 1463], "q = (0, 0, 3/2) ≡ (0, 1, 1/2)": [105, 120, 120, 191, 191, 196, 197, 197, 266, 266, 267, 282, 286, 286, 321, 321, 342, 351, 351, 363, 363, 373, 379, 410, 410, 414, 428, 428, 443, 457, 488, 488, 488, 525, 532, 532, 624, 624, 651, 667, 667, 685, 706, 706, 727, 727, 775, 783, 962, 1011, 1011, 1015, 1198, 1198, 1219, 1300, 1300, 1411, 1411, 1419]}, "dispersion_cm-1": {"(ζ, 0, 0)": {"ζ = 0": [0, 0, 0, 50, 108, 121, 217, 217, 218, 253, 257, 257, 260, 291, 302, 302, 334, 338, 338, 371, 379, 380, 382, 411, 417, 418, 418, 440, 468, 470, 472, 477, 516, 531, 556, 606, 610, 625, 662, 667, 667, 673, 688, 698, 702, 760, 769, 775, 949, 990, 993, 1023, 1230, 1255, 1270, 1277, 1300, 1350, 1367, 1472], "ζ = 3/4*": [97, 111, 122, 133, 184, 204, 210, 230, 235, 247, 274, 282, 295, 302, 315, 324, 331, 336, 340, 357, 360, 376, 389, 397, 413, 430, 432, 443, 449, 459, 466, 471, 498, 507, 528, 542, 608, 630, 638, 662, 684, 686, 700, 705, 712, 756, 767, 798, 959, 1001, 1008, 1017, 1203, 1220, 1238, 1294, 1314, 1356, 1398, 1452], "ζ = 3/2": [70, 108, 129, 147, 191, 204, 212, 233, 246, 257, 275, 285, 291, 297, 302, 316, 330, 338, 349, 353, 363, 372, 384, 411, 417, 418, 432, 444, 450, 464, 467, 482, 489, 505, 509, 536, 629, 636, 647, 658, 673, 685, 696, 705, 709, 754, 779, 786, 965, 1001, 1001, 1019, 1201, 1222, 1248, 1288, 1332, 1350, 1374, 1463]}, "(ζ, ζ, 0)": {"ζ = 0": [0, 0, 0, 50, 108, 121, 217, 217, 218, 253, 257, 257, 260, 291, 302, 302, 334, 338, 338, 371, 379, 380, 382, 411, 417, 418, 418, 440, 468, 470, 472, 477, 516, 531, 556, 606, 610, 625, 662, 667, 667, 673, 688, 698, 702, 760, 769, 775, 949, 990, 993, 1023, 1230, 1255, 1270, 1277, 1300, 1350, 1367, 1472], "ζ = 1/3*": [62, 95, 114, 134, 169, 190, 218, 238, 247, 248, 262, 278, 293, 299, 303, 315, 320, 337, 341, 355, 371, 376, 392, 397, 411, 417, 437, 437, 450, 456, 470, 478, 499, 512, 537, 552, 625, 634, 650, 660, 673, 681, 693, 703, 707, 756, 776, 783, 959, 998, 1005, 1018, 1213, 1225, 1253, 1286, 1325, 1350, 1372, 1466], "ζ = 1/2": [70, 108, 129, 147, 191, 204, 212, 233, 246, 257, 275, 285, 291, 297, 302, 316, 330, 338, 349, 353, 363, 372, 384, 411, 417, 418, 432, 444, 450, 464, 467, 482, 489, 505, 509, 536, 629, 636, 647, 658, 673, 685, 696, 705, 709, 754, 779, 786, 965, 1001, 1001, 1019, 1201, 1222, 1248, 1288, 1332, 1350, 1374, 1463]}, "(0, 0, ζ)": {"ζ = 0": [0, 0, 0, 76, 108, 108, 217, 217, 218, 253, 257, 257, 260, 302, 302, 311, 334, 334, 338, 371, 371, 379, 411, 411, 412, 418, 418, 456, 468, 468, 477, 477, 511, 531, 531, 556, 610, 610, 664, 667, 667, 673, 698, 698, 749, 760, 760, 855, 949, 990, 990, 1023, 1230, 1230, 1270, 1270, 1277, 1351, 1367, 1367], "ζ = 3/4*": [106, 118, 121, 126, 179, 200, 219, 234, 244, 250, 250, 269, 273, 302, 310, 313, 320, 335, 338, 361, 363, 380, 382, 409, 423, 426, 431, 443, 453, 464, 472, 494, 494, 500, 515, 532, 594, 630, 634, 666, 677, 694, 701, 706, 725, 758, 762, 824, 956, 995, 1006, 1018, 1205, 1225, 1245, 1286, 1314, 1349, 1400, 1422], "ζ = 3/2": [105, 120, 120, 191, 191, 196, 197, 197, 266, 266, 267, 282, 286, 286, 321, 321, 342, 351, 351, 363, 363, 373, 379, 410, 410, 414, 428, 428, 443, 457, 488, 488, 488, 525, 532, 532, 624, 624, 651, 667, 667, 685, 706, 706, 727, 727, 775, 783, 962, 1011, 1011, 1015, 1198, 1198, 1219, 1300, 1300, 1411, 1411, 1419]}}, "density_of_states": {"bin_width_cm-1": 100, "percent_of_modes": [3, 7, 14, 16, 15, 6, 12, 8, 0, 3, 3, 0, 7, 5, 2]}, "mean_frequency_cm-1": 580, "mean_frequency_by_element_cm-1": {"Nd": 139, "Al": 412, "B": 914, "O": 548}, "debye_temperature_of_the_mean_frequency_K": 1113, "widest_gap_cm-1": 171, "branch_groups": [{"branches": 48, "range_cm-1": [0, 855], "kinetic_energy_percent": {"O": 62, "Al": 19, "B": 13}}, {"branches": 1, "range_cm-1": [949, 965], "kinetic_energy_percent": {"O": 97}}, {"branches": 3, "range_cm-1": [989, 1023], "kinetic_energy_percent": {"O": 97}}, {"branches": 5, "range_cm-1": [1194, 1332], "kinetic_energy_percent": {"B": 71, "O": 28}}, {"branches": 3, "range_cm-1": [1349, 1472], "kinetic_energy_percent": {"B": 71, "O": 29}}], "zero_point_energy_meV_per_atom": 107.9, "vibrational_free_energy_meV_per_atom": {"50 K": 108, "100 K": 107, "200 K": 103, "298 K": 93, "600 K": 35, "1000 K": -91}, "vibrational_entropy_J_per_K_mol_atoms": {"50 K": 0.5, "100 K": 2.1, "200 K": 6.9, "298 K": 11.9, "600 K": 24.4, "1000 K": 35.7}, "isochoric_heat_capacity_J_per_K_mol_atoms": {"50 K": 1.1, "100 K": 4.1, "200 K": 10.4, "298 K": 14.6, "600 K": 20.7, "1000 K": 23.1}, "isochoric_specific_heat_at_298_K_J_per_g_K": 0.634, "mean_on_site_force_constant_N_per_m": {"Nd": 249, "Al": 307, "B": 637, "O": 374}, "rms_displacement_along_one_axis_at_298_K_Å": {"Nd": 0.071, "Al": 0.06, "B": 0.064, "O": 0.073}, "rms_displacement_along_one_axis_at_0_K_Å": {"Nd": 0.033, "Al": 0.043, "B": 0.049, "O": 0.052}, "rms_displacement_by_axis_at_298_K_Å": {"Nd": {"c": 0.072, "perpendicular to c": 0.07}, "Al": {"c": 0.062, "perpendicular to c": 0.058}, "B": {"c": 0.071, "perpendicular to c": 0.06}, "O": {"c": 0.081, "perpendicular to c": 0.068}}}, "measured": ["Measured: highest zone-centre phonon 1367 cm⁻¹ (powder, IR absorption in KBr)."], "structure": {"cell": {"a": 9.34, "c": 7.308}, "sites": [["Nd", "3a", 0, 0, 0], ["Al", "9d", 0.4437, 0, 0], ["B", "3b", 0, 0, 0.5], ["B", "9e", 0.5588, 0, 0.5], ["O", "9e", 0.1487, 0, 0.5], ["O", "9e", 0.4101, 0, 0.5], ["O", "18f", 0.0339, 0.8133, 0.1927]], "relaxed_in": "r²SCAN", "starting_structure": "a calculated one from the Materials Project"}, "ground_state": {"method": "r²SCAN", "program": "our DFT code", "energy_above_hull_meV_per_atom": 0, "magnetic_order_without_4f_moments": "none"}, "notes_on_the_results": {"notes": ["The zone's boundary is listed only where a wave doubles the cell. The softest mode there has 75% of its kinetic energy on Nd and 19% on O. Nd moves furthest."]}, "run_times": {"this_property": ["Our DFT code, r²SCAN single point, 27 runs (20 atoms, 4×4×4 k-mesh): 18 to 29 s each on 4 vCPUs (AMD EPYC), summing to 12 min.", "Our DFT code, r²SCAN single point, 75 runs (40 atoms, 32 k-points): 10 to 24 s each on 16 vCPUs (AMD EPYC), summing to 18 min.", "Our DFT code, r²SCAN DFPT permittivity and Born charges with their ground state (20 atoms, 4×4×4 k-mesh): 55 s on 16 vCPUs (AMD EPYC).", "phonopy, phonon spectrum and thermal properties from given force constants (20 atoms): 4 s on 4 vCPUs (AMD EPYC).", "phonopy, phonon density of states from given force constants (20 atoms): 3 s on 4 vCPUs (AMD EPYC).", "phonopy, phonon dispersion from given force constants (20 atoms): 2 s on 4 vCPUs (AMD EPYC).", "Together these used 5.8 vCPU-hours."]}}